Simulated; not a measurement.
{"formula": "BaBPO5", "space_group": "P3_221", "property": "orbital make-up of the electronic states", "method": {"name": "r²SCAN, with Löwdin's projections of the states", "program": "our DFT code", "known_error": "In our tests on 61 crystals, our DFT code and VASP agreed within 0.05 eV on a centre and 1 point on a share nine times in ten, but another choice of orbitals often changes a share by 10 to 60% of itself, and typically moves a centre by 0.1 eV, or by 0.3 for an early metal's d and 0.7 for a metal's p."}, "notes": ["Our DFT code projects the states on free atoms' orbitals, made orthogonal by Löwdin's method, and our own script averages over energy, so counts and shares are approximate.", "A shell's centre is the mean energy of the middle 80% of its filled states, over all its element's atoms, and its marks are the means around their 10% and 90% points. Its count includes its share of the bonds, so a formally empty shell has one too.", "What a shell has below the lowest energy that is counted, as in the 2s bands of N, O and F, is left out, so its count can be short.", "Energies are from the valence-band top, and states are counted down to −12 eV, or −17 for Ba 5p. A shell may have gaps between its marks, so its centre is a mean and needn't be a level. Weight in a distant band can pull a mark far out, and the centre too.", "The shares of the highest filled and the lowest empty state are means over any states that are degenerate with them. Those within 0.3 eV can differ, since a flatter band nearby can outweigh that state.", "The empty d shell of Ba is projected on for the shares, and not for the counts.", "The d shell of Ba is wide enough to take in part of the neighbours' states, so its weight in the filled states can be too high.", "These states are calculated without spin–orbit coupling, which would split Ba 5p.", "The remaining notes are on the crystal's structure and ground state.", "The gap in r²SCAN is typically 20 to 30% too narrow, by our tests."], "caution": "Some of these results are doubtful; see the notes after them.", "structure": {"cell": {"a": 7.136, "c": 6.996}, "sites": [["Ba", "3a", 0.3939, 0, "2/3"], ["B", "3a", 0.9068, 0, "2/3"], ["P", "3b", 0.389, 0, "1/6"], ["O", "3b", 0.9596, 0, "1/6"], ["O", "6c", 0.1391, 0.3217, 0.9632], ["O", "6c", 0.1432, 0.5702, 0.7006]], "relaxed_in": "r²SCAN", "starting_structure": "a measured one from the Crystallography Open Database"}, "values": {"filled_shells": {"Ba 5p": {"electrons_per_atom": 5.9, "centre_eV": -10.22, "lower_mark_eV": -10.5, "upper_mark_eV": -8.5}, "B 2p": {"electrons_per_atom": 1.1, "centre_eV": -6.36, "lower_mark_eV": -8.9, "upper_mark_eV": -3.0}, "P 3p": {"electrons_per_atom": 1.1, "centre_eV": -5.28, "lower_mark_eV": -8.7, "upper_mark_eV": -2.2}, "O 2p": {"electrons_per_atom": 5.1, "centre_eV": -3.08, "lower_mark_eV": -7.6, "upper_mark_eV": -0.7}}, "shares_within_0.3_eV_of_the_valence_band_top_percent": {"O 2p": 97, "Ba 5d": 1, "the rest": 1}, "shares_within_0.3_eV_of_the_conduction_band_bottom_percent": {"Ba 5d": 4, "O 2p": 3, "B 2p": 1, "the rest": 92}, "shares_of_the_highest_filled_state_percent": {"O 2p": 98, "the rest": 1}, "shares_of_the_lowest_empty_state_percent": {"Ba 5d": 2, "O 2p": 1, "the rest": 96}}, "ground_state": {"method": "r²SCAN", "program": "our DFT code", "energy_above_hull_meV_per_atom": 0, "magnetic_order": "none"}, "notes_on_the_results": {"notes": ["The highest energy at which Ba 5p holds most of the states is −9.97 eV, and the next band begins 0.30 eV above that.", "The rest of the states lies in shells that aren't named, such as most elements' outer s, or in no orbital, as between the atoms. At the conduction-band bottom it is so large that the named shells are a poor description. Most metals' empty p shells aren't projected on, so their neighbours' counts and shares take in part of that weight."]}, "run_times": {"this_property": ["Our DFT code, r²SCAN single point with density of states, 2 runs (24 atoms, 4×4×4 k-mesh, 648-point k-mesh for the density of states): 28 to 47 s each on 16 vCPUs.", "Of these, the runs added for the analysis of the shells used 7.5 vCPU-minutes.", "Of these, the runs added for the analysis of the band edges used 13 vCPU-minutes."]}}